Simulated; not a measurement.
{"property": "capture of carriers at a defect's level", "host": "β-Ga₂O₃", "formula": "Ga2O3", "space_group": "C2/m", "defect": "Li on a site of Ga next to a vacancy of O", "symbol": "Li_Ga–v_O", "level": "(+1/0)", "lies_on": "site 1 of Ga's 2 kinds (4 O at a mean 1.84 Å in the crystal) and site 1 of O's 3 kinds (3 Ga at a mean 1.91 Å in the crystal)", "series": ["Capture at the levels of Li_Ga–v_O in β-Ga₂O₃", "Capture at the (+1/0) level of Li_Ga in β-Ga₂O₃, alone and with a neighbouring defect", "Capture at the (+1/0) level of v_O in β-Ga₂O₃, alone and with a neighbouring defect"], "method": "Every value is calculated by DFT, and not measured, in our plane-wave PAW DFT code. Each is under its method's name: the screened hybrid HSE06; DD-r²SCAN, which is r²SCAN with a share of 1/ε∞ = 0.265 of unscreened exact exchange; the middle-range hybrid HISS; or plain r²SCAN, whose gap is too narrow. The cell has 170 sites, on r²SCAN's lattice, with one mean-value k-point and smooth cutoffs centred on 510 eV (HSE06 and HISS) and 540 eV (DD-r²SCAN and r²SCAN). Each charge's start came from a search of many sites, shapes and spins in r²SCAN and HSE06, on an earlier build. HSE06 relaxed those starts. To find two states that a downhill path joins, one charge's structure is then given the other charge and relaxed. Each method relaxed both states at those spins, and followed each along the line through the minima, with closed shells kept unpolarised. Lower electronic states were searched for at both minima's structures, and not at the other points. The points take a looser SCF tolerance than the default, which moved a test's energy by under 0.2 meV. Where the carrier leaves its orbital on the defect, the difference of the two curves is extended as a straight line. Levels have Kumagai and Oba's correction (Phys. Rev. B 89, 195205), and count from that method's own band edges. The ions beyond the cell are added, as a second vibration that a point charge displaces, to the relaxation energies, Huang–Rhys factors, light, barriers and cross-sections. Cross-sections follow Alkauskas, Yan and Van de Walle (Phys. Rev. B 90, 075202), on each method's anharmonic curves. All take HSE06's electron–phonon coupling with the bands within 26 meV of the edge, uncorrected for the cell's charge, and a point charge's Sommerfeld factor at HSE06's harmonic mean mass. That analysis is by our own code. There is no spin–orbit coupling, dispersion term, vibrational entropy or narrowing of the gap by vibrations.", "lab_check": {"result": "This kind missed most of the marks that were set before it was compared with measurements. Only its levels passed. The figures are HSE06's, mostly for Si, Ge and GaN, and no gate oxide or silicon nitride was checked.", "levels": "Passed in HSE06 and DD-r²SCAN, and missed in the other two. 55 of 57 were found, and missed by 0.13 eV on average (10% of the gap), and by up to 0.67. DD-r²SCAN's missed by 0.13, HISS's by 0.18 and r²SCAN's by 0.28. Differences within a host missed by 0.14 eV, which is 90% of their mean size, though those over 0.2 eV had the right sign in 93% of pairs. The only three in oxides (Ga₂O₃ and ZnO) were all about 0.4 eV too shallow (34 to 71% of their depth). HSE06's gaps of GaN and AlN are 8% too narrow, and the other hybrids' 5 to 16% too wide. Oxides' gaps may be further off.", "relaxation_energies": "Missed. 20 were too large by 0.17 eV on average (53% of the measured mean), as an offset and not a factor, and the other hybrids' were larger still. In GaN about 0.07 eV of that comes from how the measured ones are defined. Changes within a host were good to 28%, and those over 0.1 eV had the right sign in 96% of pairs. Ten phonon energies were 37% too low, largely as they leave out the ions beyond the cell.", "light": "Missed. All 16 energies were too low, by 0.45 eV on average (17%; DD-r²SCAN's missed by 12% and HISS's by 11%) and by up to 1.3 in ZnO, though changes over 0.2 eV within a host all had the right sign. Ten widths in GaN were within 11% on average, but their order was unreliable.", "cross_sections": "Missed badly. 30 of 44 got a value. The 16 that release under three times their relaxation energy were off by a median factor of 10, and by up to 10⁵. The other 14 were off by a median factor of about 6,000, and by up to 10¹⁰ or more, nearly all too low, as were all 7 at attractive centres.", "barriers": "Missed. The cross-sections' own had a value for only 11, which missed by 0.02 eV on average, or as much as their size. Of the 16 classical barriers on the curves, 8 were under 0.1 eV, and the rest were 0.12 to 2.3 eV. So a high barrier or a small cross-section here doesn't show that the real capture is slow."}, "known_error": "A random sample, of 69 levels of 25 defects, was repeated in HSE06 in a cell about twice as large, at one k-point. In gaps over 2 eV the levels moved by 0.3% of the gap on average, the relaxation energies by 1.5% of their mean and the barriers by 5% of theirs. In narrower gaps those were 1.3%, 7% and 27%, the last mostly in a few cases. Cross-sections typically moved under twofold, but at worst by over 10⁵ (in Ge). By the later, fuller set of those repeats, about one in nine distances between the minima, and one in seven Huang–Rhys factors, moved by 10% or more. Searching 26 crossings in all coordinates changed their barriers by about 20% of their mean, and lowered 5 by over 0.1 eV. In a small cell, VASP's HSE06 repeated 172 sums of the two relaxation energies to 0.3% of their mean in the wider gaps, and to 0.5% in the narrower. In one more it ended in another electronic state, and was 55% higher. A barrier that rests on an extended curve is rough. Searching 61 defects again, with three times the random moves, found a lower state at 7 of their 183 stable charges (4%).", "definitions": "Q is the mass-weighted distance along the straight line from the higher charge's minimum (x = 0) to the lower's (x = 1). A charge's relaxation energy is its energy at the other's structure above its own minimum. Its phonon energy is from the cell's curvature along Q about that minimum, and its Huang–Rhys factor counts the phonons in its relaxation. A barrier on the curves is the least classical energy at which the two states meet, with the carrier at its band's edge. Tunnelling or a crossing off the line can make a real activation energy far lower, and a repulsive centre's field adds to it. Marcus's is (released − λ)²/4λ, for the mean relaxation energy λ, where the two are within twofold. A capture is inverted if it releases more than the final charge's relaxation energy. Light's energies are vertical ones, between the level and that band's edge. They're given where they lie in the gap and both charges keep the carrier on the defect, and don't show that it glows. A width is at half height, for a Gaussian. It takes one vibration along the line for all those in the cell, and so is narrower than they would give wherever soft and stiff ones both take part. A cross-section is for direct capture by many phonons alone, into one final structure, and is the coefficient over √(3kT/m), with the density-of-states mass. It leaves out capture through excited or hydrogen-like states, other vibrations, Auger capture and light, so a real one can be far larger. The carrier is taken to be in its band, though many oxides trap holes by themselves. A host's atom between the sites, with an empty site beside it, has sometimes just swung aside by about 1 Å, with its bonds whole. A small v is a vacancy.", "notes_with_values_in_HSE06_unless_they_name_another_method": ["In this host HSE06 traps a hole with no defect, about 0.24 eV from its band's edge. So a defect binds one only by as much as its level is deeper than that.", "Some of these results are doubtful; see the notes after them."], "band_gap_eV": {"HSE06": 4.21, "DD-r²SCAN": 5.54, "HISS": 5.39, "r²SCAN": 3.02}, "level_above_valence_band_eV": {"HSE06": 0.97, "DD-r²SCAN": 1.77, "HISS": 1.59, "r²SCAN": 0.24}, "distance_between_the_minima_u½Å": {"HSE06": 2.49, "DD-r²SCAN": 2.54, "HISS": 2.59, "r²SCAN": 2.21}, "longest_move_of_an_atom_Å": {"HSE06": 0.22, "DD-r²SCAN": 0.19, "HISS": 0.18, "r²SCAN": 0.21}, "part_of_each_relaxation_energy_from_ions_beyond_the_cell_eV": 0.3, "states": [{"charge": 1, "net_spin_μB": 1, "structure_in_HSE06": "One Li lies 0.53 Å from a 4-fold site of Ga, with 3 O at 1.76 to 1.87 Å. A 3-fold site of O is empty, 2.36 Å from the Li.", "relaxation_is_a_rough_one_from_an_extended_curve_in": "r²SCAN", "relaxation_energy_eV": {"HSE06": 1.05, "DD-r²SCAN": 1.3, "HISS": 1.38, "r²SCAN": 0.73}, "phonon_energy_meV": {"HSE06": 35, "DD-r²SCAN": 36, "HISS": 36, "r²SCAN": 30}, "Huang_Rhys_factor": {"HSE06": 25.0, "DD-r²SCAN": 32.0, "HISS": 34.0, "r²SCAN": 18.0}}, {"charge": 0, "net_spin_μB": 0, "structure_in_HSE06": "One Li lies 0.54 Å from a 4-fold site of Ga, with 3 O at 1.78 to 1.82 Å. A 3-fold site of O is empty, 2.37 Å from the Li.", "relaxation_energy_eV": {"HSE06": 1.37, "DD-r²SCAN": 1.46, "HISS": 1.52, "r²SCAN": 1.13}, "phonon_energy_meV": {"HSE06": 39, "DD-r²SCAN": 41, "HISS": 41, "r²SCAN": 38}, "Huang_Rhys_factor": {"HSE06": 31.0, "DD-r²SCAN": 32.0, "HISS": 33.0, "r²SCAN": 26.0}}], "electron_capture": {"reaction": "Li_Ga–v_O(+1) + e⁻ → Li_Ga–v_O(0)", "centre": "attractive", "energy_released_eV": {"HSE06": 3.23, "DD-r²SCAN": 3.77, "HISS": 3.8, "r²SCAN": 2.78}, "Marcus's_barrier_eV": {"HSE06": 0.85, "DD-r²SCAN": 1.03, "HISS": 0.96, "r²SCAN": 0.92}, "emitted_light_eV": {"HSE06": 1.86, "DD-r²SCAN": 2.31, "HISS": 2.29, "r²SCAN": 1.64}, "its_width_at_0_K_eV": {"HSE06": 0.61, "DD-r²SCAN": 0.62, "HISS": 0.62, "r²SCAN": 0.59}, "absorbed_light_that_frees_the_carrier_eV": {"DD-r²SCAN": 5.07, "HISS": 5.18}, "doubts_on_the_cross_section": "An attractive centre often captures much faster through its hydrogen-like states.", "direct_multiphonon_cross_section_at_300_K_cm²": {"HSE06": 1.8e-21, "DD-r²SCAN": 2.7e-24, "HISS": 5.5e-24, "r²SCAN": 1.8e-20}, "its_range_among_the_hybrids_in_decades": 2.8, "in_HSE06": {"coupling_eV_per_u½Å": 0.014, "coupling_taken_at": "Li_Ga–v_O(+1)", "Sommerfeld_factor_at_300_K": 7.7, "coefficient_at_300_K_cm³_per_s": 3.9e-14, "cross_section_cm²": {"150 K": 1.3e-22, "450 K": 2e-20}, "its_activation_energy_near_300_K_eV": 0.14}}, "hole_capture": {"reaction": "Li_Ga–v_O(0) + h⁺ → Li_Ga–v_O(+1)", "centre": "neutral", "energy_released_eV": {"HSE06": 0.97, "DD-r²SCAN": 1.77, "HISS": 1.59, "r²SCAN": 0.24}, "barrier_rests_on_an_extended_curve_in": "HSE06, DD-r²SCAN, HISS and r²SCAN", "barrier_on_the_curves_eV": {"HSE06": 0.01, "DD-r²SCAN": 0.05, "HISS": 0.01, "r²SCAN": 0.09}, "Marcus's_barrier_eV": {"HSE06": 0.01, "DD-r²SCAN": 0.03, "HISS": 0.0, "r²SCAN": 0.13}, "emitted_light_eV": {"DD-r²SCAN": 0.47, "HISS": 0.21}, "absorbed_light_that_frees_the_carrier_eV": {"HSE06": 2.35, "DD-r²SCAN": 3.23, "HISS": 3.1, "r²SCAN": 1.38}, "direct_multiphonon_cross_section_at_300_K_cm²": {"HSE06": 8e-15, "DD-r²SCAN": 3.1e-15, "HISS": 8.6e-15, "r²SCAN": 4e-16}, "its_range_among_the_hybrids_in_decades": 0.4, "in_HSE06": {"coupling_eV_per_u½Å": 0.02, "coupling_taken_at": "Li_Ga–v_O(+1)", "Sommerfeld_factor_at_300_K": 1.0, "coefficient_at_300_K_cm³_per_s": 4.8e-08, "cross_section_cm²": {"150 K": 1.3e-14, "450 K": 5.9e-15}, "its_activation_energy_near_300_K_eV": -0.02}}, "agreement_between_methods": {"the_level_lies": {"in the gap's lower half": "HSE06, DD-r²SCAN, HISS and r²SCAN"}, "the_lower_barrier_on_the_curves_is": {"the hole's": "HSE06, DD-r²SCAN, HISS and r²SCAN"}, "the_electron's_capture_is": {"inverted": "HSE06, DD-r²SCAN, HISS and r²SCAN"}, "the_hole's_capture_is": {"not inverted": "HSE06 and r²SCAN", "inverted": "DD-r²SCAN and HISS"}, "range_of_λ_among_the_hybrids_as_percent_of_its_mean": 18}, "atoms_in_HSE06": {"orbital_that_takes_the_carrier": "By Löwdin's projections at x = 0.5 and one k-point, which can make like atoms differ, it has 71% on O3 (mostly p) and 12% on O5 (mostly p), and 2% on the half of the atoms that is furthest from the defect.", "shortest_distances_between_a_vacancy's_neighbours_Å": ["Ga–Ga 3.42 → 3.43 (3.04 in the perfect crystal)", "Ga–Li 4.00 → 4.03 (3.30 in the perfect crystal)", "Ga–Li 4.07 → 4.03 (3.30 in the perfect crystal)"], "columns": "atom | place at x = 0, in Å from the defect's middle | move to x = 1, in Å | moments at x = 0 and 1, in μB | Bader charges likewise", "nearest_atoms": ["Li1 | -0.28 -0.04 -1.15 | -0.06 0.07 0.00 | 0.01 0.00 | 0.89 0.88", "O1 | -1.23 -1.49 -0.87 | 0.00 0.00 -0.01 | 0.00 0.00 | -1.38 -1.38", "O2 | 1.25 0.03 -2.06 | -0.02 0.00 0.00 | 0.00 0.00 | -1.38 -1.38", "O3 | -1.18 1.59 -0.99 | -0.05 -0.04 0.12 | 0.77 0.00 | -0.84 -1.38", "Ga1 | -0.14 1.73 2.52 | -0.02 0.01 -0.02 | 0.00 0.00 | 2.01 2.00", "Ga2 | -0.15 -1.69 2.50 | 0.00 0.00 0.00 | 0.00 0.00 | 2.00 2.00", "O4 | -0.28 0.04 3.59 | 0.00 -0.01 0.00 | 0.00 0.00 | -1.34 -1.34", "O5 | -0.64 1.56 -3.46 | 0.05 0.00 -0.21 | 0.13 0.00 | -1.27 -1.34", "O6 | -0.61 -1.48 -3.69 | 0.00 0.00 -0.02 | 0.00 0.00 | -1.34 -1.34", "Ga3 | 1.37 1.50 -3.34 | -0.03 0.01 0.00 | 0.00 0.00 | 2.05 2.04", "Ga4 | -0.11 3.10 -0.61 | -0.10 -0.11 -0.02 | 0.01 0.00 | 1.98 1.98", "Ga5 | -3.19 1.56 -1.27 | 0.14 0.00 0.06 | 0.01 0.00 | 2.05 2.04", "O7 | -2.95 3.08 -2.65 | 0.02 0.02 -0.01 | 0.00 0.00 | -1.34 -1.35", "O8 | -5.03 1.57 -1.93 | 0.06 0.00 0.00 | 0.00 0.00 | -1.35 -1.34"]}, "curves_in_HSE06": {"columns": "x | Q in u½Å | the cell's energy in eV above its own minimum, of Li_Ga–v_O(+1) | of Li_Ga–v_O(0). Brackets mark a point that the curve leaves out, as one charge's electrons are changing their state there or before it, and a dash one that wasn't obtained.", "points": ["-1.65 | -4.10 | 2.617 | (6.788)", "-1.22 | -3.05 | 1.410 | 5.037", "-0.81 | -2.02 | 0.606 | 3.423", "-0.40 | -0.99 | 0.145 | 2.075", "0.00 | 0.00 | 0.000 | 1.076", "0.25 | 0.62 | 0.056 | 0.612", "0.50 | 1.25 | 0.219 | 0.275", "0.75 | 1.87 | 0.478 | 0.070", "1.00 | 2.49 | (0.750) | 0.000", "1.36 | 3.38 | (1.007) | 0.146", "1.72 | 4.28 | – | 0.610", "2.08 | 5.17 | – | 1.413", "2.44 | 6.08 | – | 2.616"]}, "host_crystal": {"primitive_cell_Å": ["0.0000 3.0398 0.0000", "-1.3888 0.0000 5.6410", "6.1283 -1.5199 0.0022"], "supercell_matrix": [[-2, -2, -1], [-4, 1, 0], [1, -1, -2]], "nearest_image_Å": 12.6, "means_over_directions_in_r²SCAN": {"optical_permittivity": 3.78, "static_permittivity": 11.0, "mean_longitudinal_optical_phonon_meV": 80}, "masses_of_one_band_and_valley_in_HSE06": {"electron": {"density_of_states": 0.27, "harmonic_mean": 0.27}, "hole": {"density_of_states": 3.7, "harmonic_mean": 3.6}}}, "notes_on_the_results": {"notes_with_values_in_HSE06_unless_they_name_another_method": ["In HSE06 the carrier changes its orbital on the defect between the minima. The curves keep to one orbital, so barriers beyond that change are less sure."]}, "run_times": ["HSE06 relaxation and search for lower electronic states in our DFT code, 3 runs (169 atoms): 21 to 33 s each on one H100.", "HSE06 in our DFT code: both charges' relaxations, the points of both curves, and the searches for lower electronic states (169 atoms): 242 s on one H100.", "HSE06 relaxation of the perfect supercell, and band edges in the primitive cell, in our DFT code (170 atoms): 19 s on one H200.", "HSE06 electron–phonon couplings with the band edges in our DFT code (169 atoms): 174 s on one H100.", "DD-r²SCAN in our DFT code: both charges' relaxations, the points of both curves, and the searches for lower electronic states (169 atoms): 331 s on one H100.", "DD-r²SCAN relaxation of the perfect supercell, and band edges in the primitive cell, in our DFT code (170 atoms): 17 s on one H200.", "HISS in our DFT code: both charges' relaxations, the points of both curves, and the searches for lower electronic states (169 atoms): 251 s on one H100.", "HISS relaxation of the perfect supercell, and band edges in the primitive cell, in our DFT code (170 atoms): 51 s on one H200.", "r²SCAN in our DFT code: both charges' relaxations, the points of both curves, and the searches for lower electronic states (169 atoms): 1,084 s on 32 vCPUs (AMD EPYC 9755).", "r²SCAN relaxation of the perfect supercell, and band edges in the primitive cell, in our DFT code (170 atoms): 20 s on 32 vCPUs (AMD EPYC)."]}